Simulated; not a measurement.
{"formula": "LaNi3Al9", "space_group": "R32", "property": "surface energy and work function", "of": {"face": "(0 1 -1 2)", "terminations": ["Al, with Al at 0.20 Å and 2 Ni at 0.38 Å beneath it as cut", "LaAl, with Al at 0.60 Å, Al at 0.76 Å and Ni2Al at 0.92 Å beneath it as cut"]}, "method": {"name": "r²SCAN on a slab", "program": "dft", "known_error": "In our r²SCAN tests, work functions were 0.2 eV too low on average and up to 0.7 (37 faces of 16 crystals), and five elements' mean surface energies within 21% of measurement; compounds' are untested."}, "notes": ["The slab has no spin, so any moment that Ni would take up at the face is left out.", "The surface stress is rough: in our test on one face of a metal, it went from 0.8 to 1.9 N/m with the mesh and the thickness.", "The cut breaks 16.1 Al–Al (2.68 to 2.87 Å), 13.4 Ni–Al (2.31 to 2.64 Å), 9.4 La–Al (3.04 to 3.21 Å) and 5.4 La–Ni (3.34 Å) bonds per nm², for the two new faces together.", "The slab's two sides differ, so its energy and stress are their means, and any pair of numbers is in the order of the terminations.", "The slab is bare and stoichiometric. A learned potential (PET-OMat) chose its cut and starting positions, from which r²SCAN relaxed it, with its middle held. A reconstruction may have been missed, and no other thickness was tried."], "values": {"mean_surface_energy_J_per_m2": 1.64, "work_function_eV": [4.31, 3.27], "mean_tensile_surface_stress_averaged_over_directions_N_per_m": 1.4, "outer_atoms_move_out_from_slab_middle_A": [{"Al": -0.2}, {"La": 0.11, "Al": -0.67}]}, "structure": {"cell": {"a": 7.328, "c": 27.677}, "sites": [["La", "6c", 0, 0, 0.1667], ["Ni", "18f", 0, 0.6613, 0.4169], ["Al", "6c", 0, 0, 0.0506], ["Al", "6c", 0, 0, 0.2828], ["Al", "6c", 0, 0, 0.3848], ["Al", "9d", 0.6658, 0, 0], ["Al", "9e", 0.797, 0, 0.5], ["Al", "18f", 0, 0.3257, 0.4287]], "relaxed_in": "r²SCAN", "starting_structure": "a guess, made by putting other elements into another crystal's structure, and relaxing or resizing it with learned potentials", "slab": {"atoms": 52, "thickness_A": 11.5, "surface_cell": {"a": 7.33, "b": 10.15, "gamma": 90.0}}}, "ground_state": {"method": "r²SCAN", "program": "dft", "energy_above_hull_meV_per_atom": 14, "magnetic_order": "none"}, "notes_on_the_results": {"notes": ["Another cut of this face gives 1.62 J/m², as the mean of its two sides.", "Another cut of this face gives 1.67 J/m²."]}, "run_times": {"this_property": ["The learned potential PET-OMat, first guess at the structure, which DFT may not use (26 atoms): 7 s on 4 vCPUs (AMD EPYC).", "The learned potential PET-OMat, screening and relaxations of candidate slabs, 4 runs: from 1.9 min (at most 200 atoms, 2 faces) to 5.1 min (at most 112 atoms, 12 faces) on 16 vCPUs (AMD EPYC), summing to 12 min.", "r²SCAN relaxation in a fixed cell, 6 runs (cell with vacuum): from 70 s (52 atoms, 25 k-points, 5 steps) to 7.7 min (104 atoms, 10 k-points, 6 steps) on 16 vCPUs, summing to 21 min.", "r²SCAN single point, 12 runs: from 18 s (26 atoms, 8×8×8 k-mesh) to 8.4 min (104 atoms, 24 k-points, cell with vacuum) on 16 vCPUs, summing to 51 min.", "Together these used 22 vCPU-hours.", "These runs were for 6 cuts of its faces together."]}}